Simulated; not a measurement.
{"formula": "BiOCl", "space_group": "P4/nmm", "property": "relaxed structure and ground state", "method": {"name": "PBE+D3", "program": "dft", "in_general": "The crystal is relaxed with density functional theory in a plane-wave PAW code, using PBE+D3, with spin. That is PBE, a GGA functional, with the D3(BJ) correction for dispersion forces. DFT starts from a learned potential's guess (PET-MAD or PET-OMat) where that lies near the starting structure, and from the starting structure too where the guess goes far. A few collinear magnetic orders are tried wherever a moment survives, and the relaxation keeps the starting symmetry unless such an order lowers it. All this is at 0 K, for perfectly ordered crystals, without zero-point energy, spin–orbit coupling or a Hubbard U.", "caveats": ["Spin–orbit coupling, which is left out, may narrow this gap. In our tests on 266 insulators with bismuth, pooled over methods from PBE and r²SCAN to hybrids and G₀W₀, it took 0.45 eV off the gap in the median, and up to 1.7."]}, "structure": {"origin_choice": 2, "cell": {"a": 3.906, "c": 7.348}, "sites": [["Bi", "2c", 0.25, 0.25, 0.1728], ["O", "2a", 0.75, 0.25, 0], ["Cl", "2c", 0.25, 0.25, 0.6462]], "relaxed_in": "PBE+D3", "starting_structure": "a measured one from the Crystallography Open Database", "before_relaxation": {"space_group": "P4/nmm", "origin_choice": 2, "cell": {"a": 3.886, "c": 7.349}, "sites": [["Bi", "2c", 0.25, 0.25, 0.171], ["O", "2a", 0.75, 0.25, 0], ["Cl", "2c", 0.25, 0.25, 0.6472]]}}, "values": {"volume_Å3_per_atom": 18.69, "density_g_per_cm3": 7.71, "formation_energy_eV_per_atom": -1.386, "band_gap_eV": 2.65, "least_direct_gap_eV": 2.97, "magnetic_order": "none"}, "measured": ["Measured at an unlisted temperature: a = 3.886 Å and c = 7.349 Å (Biswas et al., Crystal Growth & Design, 2013; COD 4509949). The relaxed volume is 1.0% larger. In the measured cell, the relaxed fractional coordinates put every atom within 0.02 Å of its measured place."], "notes_on_the_results": {"notes": ["Relaxed BiOCl: space group P4/nmm, 6 atoms in the primitive cell, 18.69 Å³ per atom, 7.71 g/cm³", "Neighbours: Bi has 4 O at 2.33 Å and 5 Cl (4 at 3.07 and 1 at 3.48 Å) [1 more Cl at 3.87 Å]. O has 4 Bi at 2.33 Å. Cl has 5 Bi (4 at 3.07 and 1 at 3.48 Å). The shortest Bi–Bi distance is 3.75 Å.", "The strongest bonds, judged by their lengths, form layers, and the shortest contact between those is Bi–Cl at 3.48 Å.", "Formation energy: −1.386 eV per atom, from rhombohedral Bi (space group R-3m), O₂ molecules and Cl₂ molecules.", "Magnetism: no moments survive from a start with parallel spins.", "Band gap (PBE+D3): 2.65 eV, indirect, from a point near k = (0.41, 0, 0.41) to Z. The least direct gap is 2.97 eV, at Z. Spin–orbit coupling, which is left out, may narrow this gap. In our tests on 266 insulators with bismuth, pooled over methods from PBE and r²SCAN to hybrids and G₀W₀, it took 0.45 eV off the gap in the median, and up to 1.7. Here k is in the reciprocal axes of the conventional cell."]}, "run_times": {"this_calculation": ["PBE+D3 single point (6 atoms, 72 k-points, spin-polarised): 3 s on 4 vCPUs (AMD EPYC).", "PBE+D3 relaxation, 2 runs (6 atoms): 7 s (384 k-points, 3 steps) and 12 s (72 k-points, 9 steps) on 4 vCPUs.", "PBE+D3 single point with band energies, 3 runs (6 atoms, 72 k-points): from 2 s (bands at 10 k-points) to 5 s (bands at 80 k-points) on 4 vCPUs (Intel Xeon), summing to 11 s.", "s-dftd3, D3 dispersion energies at several volumes (6 atoms): 1 s on 4 vCPUs (Intel Xeon).", "Together these used 2.3 vCPU-minutes."]}}